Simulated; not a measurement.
{"formula": "Er2SiO5", "space_group": "C2/c", "property": "surface energy and band edges", "of": {"face": "(1 0 -1)", "termination": "O, with O at 0.24 Å and Er at 0.44 Å beneath it as cut"}, "method": {"name": "r²SCAN on a slab, with HSE06 for the band edges that are marked so", "program": "our DFT code", "known_error": "In our tests on ten faces, ionisation energies were on average 0.4 eV off in HSE06 and 0.8 in r²SCAN, and up to 1.1 and 1.7 too low (MgO), and seven faces' affinities 0.3 and 0.4 eV off on average, and up to 0.9 and 1.2; the surface energy is untested."}, "notes": ["The band edges are the crystal's own, and leave out the face's states in the gap.", "The cut breaks 14.5 Er–O (2.17 to 2.31 Å) bonds per nm², for the two new faces together.", "The band edges leave out the 4f levels of Er, which may really lie in the gap and set the ionisation energy or the affinity.", "The slab is bare and stoichiometric. A learned potential (PET-OMat) chose its cut and starting positions, from which r²SCAN relaxed it, with its middle held. A reconstruction may have been missed.", "The remaining notes are on the crystal's structure and ground state.", "Er is calculated as trivalent, with its 4f electrons held in the core, so their moment and levels are left out. Its PAW file is pslibrary's, regenerated with an added f projector that was set by agreement with VASP.", "The gap in r²SCAN is usually too narrow, but the 4f levels that are left out, above all Pr's and Tb's, can really lie inside a wide gap, and make the real one narrower still."], "caution": "Some of these results are doubtful; see the notes after them.", "structure": {"cell": {"a": 14.332, "b": 6.659, "c": 10.281, "beta": 122.24}, "sites": [["Er", "8f", 0.0365, 0.244, 0.465], ["Er", "8f", 0.1405, 0.1255, 0.835], ["Si", "8f", 0.1819, 0.4083, 0.3079], ["O", "8f", 0.0182, 0.0968, 0.8983], ["O", "8f", 0.0888, 0.4982, 0.1404], ["O", "8f", 0.1188, 0.2102, 0.3206], ["O", "8f", 0.2012, 0.4318, 0.9396], ["O", "8f", 0.2025, 0.1478, 0.675]], "relaxed_in": "r²SCAN", "starting_structure": "a calculated one from the Materials Project", "slab": {"atoms": 128, "thickness_A": 20.1, "surface_cell": {"a": 6.66, "b": 12.41, "gamma": 90.0}}}, "values": {"surface_energy_J_per_m2": 1.17, "ionisation_energy_eV": 7.52, "electron_affinity_eV": 2.11, "ionisation_energy_hse06_eV": 8.26, "electron_affinity_hse06_eV": 1.81, "gap_at_face_eV": 4.75, "filled_surface_states_above_valence_top_eV": 0.45, "empty_surface_states_below_conduction_bottom_eV": 0.21, "tensile_surface_stress_averaged_over_directions_N_per_m": 0.9, "outer_atoms_move_out_from_slab_middle_A": {"O": -0.12}}, "ground_state": {"method": "r²SCAN", "program": "our DFT code", "energy_above_hull_meV_per_atom": 0, "magnetic_order_without_4f_moments": "none"}, "notes_on_the_results": {"notes": ["The surface stress isn't converged with thickness: a thinner slab gives 0.7 N/m."]}, "run_times": {"this_property": ["The learned potential PET-OMat, first guess at the structure, which DFT may not use (32 atoms): 8 s on 4 vCPUs (Intel Xeon).", "The learned potential PET-OMat, screening and relaxations of candidate slabs, 4 runs: from 4.1 min (at most 128 atoms, 1 face) to 13 min (at most 128 atoms, 13 faces) on 16 vCPUs, summing to 28 min.", "Our DFT code, r²SCAN relaxation in a fixed cell, 6 runs (cell with vacuum): from 47 s (128 atoms, 6 k-points, 7 steps) to 2.5 min (96 atoms, 6 k-points, 6 steps) on 16 vCPUs, summing to 8.3 min.", "Our DFT code, r²SCAN single point, 11 runs: from 8 s (96 atoms, 2 k-points, cell with vacuum) to 79 s (64 atoms, 16 k-points, cell with vacuum) on 16 vCPUs, summing to 7.2 min.", "Our DFT code, r²SCAN single point (32 atoms, 36 k-points): 40 s on 4 vCPUs (Intel Xeon).", "Our DFT code, r²SCAN single point with band energies, 3 runs (cell with vacuum): from 99 s (96 atoms, 12 k-points, bands at 20 k-points) to 3.6 min (128 atoms, 8 k-points, bands at 14 k-points) on 16 vCPUs (Intel Xeon), summing to 8.2 min.", "Our DFT code, r²SCAN single point with band energies, 2 runs (32 atoms, bands at 1 k-point): 16 s (16 k-points) and 22 s (24 k-points) on 4 vCPUs (Intel Xeon).", "Our DFT code, HSE06 single point, 3 runs: from 2.0 min (32 atoms, 16 k-points) to 90 min (64 atoms, 4 k-points, cell with vacuum) on 16 vCPUs (Intel Xeon), summing to 2.0 h.", "Our DFT code, HSE06 single point (96 atoms, 2 k-points, cell with vacuum): 8.9 min on 32 vCPUs (AMD EPYC).", "Together these used 51 vCPU-hours.", "These runs were for 3 cuts of its faces together."]}}